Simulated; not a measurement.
{"title": "HF breaking the Si–N back bond of (*N)₂SiF₂, on β-Si₃N₄(0001) with 6.0 F and 6.0 NH per nm² (after 1 HF)", "sort": "cleavage of a back bond", "process": "chemical etching, by neutral molecules or atoms in a vacuum, with no ions, light or solvent", "equation": "(*N)₂SiF₂ + HF(g) → (*N)SiF₃ + *NH", "notation": "A star marks an atom that is bound to the rest of the solid, a dot a dangling bond, and (g) one molecule or atom in the gas.", "surface": "β-Si₃N₄(0001) with 6.0 F and 6.0 NH per nm². The surface had already been through (*N)₂(*NH)SiF + HF(g) → (*N)₂SiF₂···*NH₂. Each earlier step gave the lowest such product that a search found, whatever its barrier. The reacting atom also has a dative bond to *NH₂, which the step's equation leaves out.", "molecules": ["HF, hydrogen fluoride"], "series": [{"series": "A molecule breaks one of a surface atom's bonds (the proton's relay: none; the surface: β-Si₃N₄(0001) with 6.0 F and 6.0 NH per nm²; the site: 1; the bond: to *N (a back bond); the atom's end groups: F₂; the atom's bonds to the solid: 2; the earlier steps: 1 × HF)", "what_changes": "the etchant", "here": "HF"}, {"series": "A molecule breaks one of a surface atom's bonds (the etchant: HF; the surface: β-Si₃N₄(0001) with 6.0 F and 6.0 NH per nm²; the site: 1; the bond: to *N (a back bond); the atom's end groups: F₂; the atom's bonds to the solid: 2; the earlier steps: 1 × HF)", "what_changes": "the proton's relay", "here": "none"}, {"series": "A molecule breaks one of a surface atom's bonds (the etchant: HF; the proton's relay: none; the atom's end groups: F₂; the atom's bonds to the solid: 2; the earlier steps: 1 × HF; the kind of bond: one to the solid)", "what_changes": "the surface and its site, and where an atom has unlike bonds the one that breaks", "here": "β-Si₃N₄(0001) with 6.0 F and 6.0 NH per nm²; site 1; (*N)₂SiF₂; bond to *N (a back bond)"}, {"series": "A molecule breaks one of a surface atom's bonds (the etchant: HF; the proton's relay: none; the surface: β-Si₃N₄(0001) with 6.0 F and 6.0 NH per nm²; the site: 1; the atom's end groups at first: F; the kind of bond: one to the solid; the earlier steps' gas: HF)", "what_changes": "the number of earlier steps on that atom, and where an atom has unlike bonds the one that breaks", "here": "1, (*N)₂SiF₂, bond to *N (a back bond)"}, {"series": "A molecule breaks one of a surface atom's bonds (the etchant: HX; the proton's relay: none; the surface: β-Si₃N₄(0001) with 6.0 X and 6.0 NH per nm²; the site: 1; the bond: to *N (a back bond); the atom's end groups: X₂; the atom's bonds to the solid: 2; the earlier steps: 1 × HX)", "what_changes": "the halogen X", "here": "F"}], "method": {"slab": "The slab was cut from the bulk crystal, with five atomic planes. Its lowest layers are held at the bulk's places, and their cut bonds are capped with H. Its top was annealed with the learned potential PET-MAD-S 1.6, and r²SCAN+rVV10 then chose among several forms. For this record DFT relaxed all but the 60 held atoms of the slab's 143 (Si₄₅N₆₀H₂₈F₁₀), in a periodic cell of 13.16 by 13.16 Å at 120° (1.50 nm²) that is 22.5 Å high. The cell's sides and the held atoms' places were set beforehand, with our DFT code, another plane-wave PAW code.", "dft": "Plane-wave PAW DFT in VASP 6.6.1, with a cutoff of 500 eV, the Γ point alone, Gaussian smearing of 0.01 eV and a dipole correction. Each gas is one molecule in a box, at the same cutoff. The PAW datasets are VASP's F_GW_new, H_GW, N_GW_new and Si, whose projectors are applied in real space on slabs. Structures were converged on r²SCAN+rVV10's own forces, to 0.03 eV/Å unless a doubt says otherwise, by our optimiser, in which a learned potential only chooses the next point. Each energy is then a single point from a fresh start, with its total moment held at a whole number. Where a closed shell on a slab had orbitals that polarise easily, or a narrow gap, a start with opposed moments was tried too, and a triplet if that won, if the gap was narrow or, in r²SCAN+rVV10, if one atom had filled and empty levels close together. A molecule with a small gap was tried at other total moments. Other methods began from r²SCAN+rVV10's moments, and on a slab kept an open shell's total. The lowest state is given, and that search can miss a lower one. The values in HSE06-D3(BJ), rev-vdW-DF2 and RPBE are such single points on r²SCAN+rVV10's structures, and not those methods' own minima or saddles. RPBE has no dispersion term, so can put a state that dispersion binds, as it does a large adsorbed molecule, far too high. Short launches in RPBE start each run, seed its spins, and print the charges of r²SCAN+rVV10's orbitals, which they then hold still. Their energies and forces, of which VASP can warn, aren't used. HSE06's exact exchange is on VASP's coarser grid (PRECFOCK = Fast), which by an estimate puts about 1% of such cases off by 0.02 to 0.05 eV, or over 10% of a small value.", "search": "Paths were searched with the potential PET-MAD (PET-MAD-S 1.6, learned from r²SCAN without spin), with D3(BJ) added. From 2 choices of reacting atoms it relaxed 116 poses with the bonds half made, tried to climb from 11 of them to saddles, and drove the bonds from 26 other starts, and found 16 paths, repeats included. One of the lowest paths was then tried in DFT. Each saddle has a negative curvature in DFT, and was followed down on both sides. A lower path, or another reaction altogether, may exist. Any barrier between the gas and the path's start wasn't searched for in DFT. Beside those counts, a second search from 25 new starts, with another learned potential, offered DFT no further path. The lowest product was also sought by a second search, from new starts. Adsorbed forms were then sought again, by 228 relaxations on PET-MAD, this time also keeping those in which a proton passes to a base. Some began on the nearby NH₂ groups, which was only tried for hydrogen halides. DFT relaxed none of the new forms.", "clusters": "A value “on a cluster” is the slab's in HSE06-D3(BJ), plus the named method's less HSE06-D3(BJ)'s on H13F3N4Si4, which is cut from each structure around the reacting atoms, with H on its 10 cut bonds. A gas is its own cluster. Those runs are PySCF's, all-electron and scalar-relativistic (X2C), with density fitting and no counterpoise correction. The functionals are in x2c-TZVPPall with added diffuse functions, and the VV10 and rVV10 terms are evaluated on densities that were converged without them. CCSD(T) is on restricted Hartree–Fock orbitals in x2c-TZVPPall, with a frozen core, and without the empty natural orbitals that MP2 and HSE06 hardly fill. MP2 adds those orbitals and the step to x2c-QZVPPall with diffuse functions, without extrapolating. Whatever the cluster leaves out, such as most of a molecule's binding by dispersion, stays the hybrid's. As a test of the cut, the change from r²SCAN+rVV10 to HSE06-D3(BJ) in the barrier differs by 0.02 eV between cluster and slab, or 2% of that value. In six steps of deposition, ωB97M-V's values on a cluster lay a mean 0.07 eV (6%) from its values on the whole slab in our DFT code, mostly binding more, and 0.19 eV (25%) for one adsorption.", "zero_point_terms": "They are harmonic, from the vibrations of 12 atoms at and around the reacting bonds, with all the others held. DFT's are from central differences of 0.03 Å, which soften the turning of an X–H, so that a free H₂'s or HF's reads up to about 200i cm⁻¹. "}, "known_errors": ["Where 17 saddles from the same search were set against experiments, mostly for small molecules on silicon and metals, r²SCAN+rVV10's energy from the gas was off by 0.38 eV on average (70% of their mean size), and too low in 16. Against seven measured activation energies of eliminations from silanes, halodisilanes and germanes in the gas, r²SCAN+rVV10 with zero-point terms was off by 0.18 eV on average (8%), and missed our mark on the changes between like reactions (0.28 eV off, or about 100% of their mean size). On those molecules ωB97M-V (7%) and CCSD(T) (5%) met our marks. The highest step of one atom's removal didn't predict the measured activation energies of eight whole etches of Si and SiO₂, and missed our mark. Three of those, all by halogens or their atoms, had a stage for which no path to a stable product was found, and the other five were off by 0.8 eV on average (about 80%). These checks, and any counts of repeated searches, are from calculations in our DFT code, another code. The quickest 26 of 28 steps that were searched afresh in both codes had the same sort of outcome, though in one a search found only a part of the path. Their r²SCAN+rVV10 barriers and other energies differed by a mean 0.018 eV (under 2%), and by at most 0.05 eV but for two reaction energies (0.13 and 0.28 eV), whose searches probably found different products. The other 2 weren't compared.", "In a random 44 steps with a whole barrier, a harder search from another seed moved that by a mean 0.04 eV (3%), and lowered no highest saddle by over 0.05 eV, but in two it found only a barrier 0.3 or 0.5 eV (5 or 48%) higher. Of eight with a partial or stray path, it lowered one by 1.05 eV (75% of those barriers' mean). Of 11 with no barrier, it gave a saddle in one. ", "Energies are electronic ones, extrapolated to no smearing, with no zero-point, thermal or entropy terms and no spin–orbit coupling. They hold for this slab and coverage, and the slab's size wasn't varied for this case.", "A lower adsorbed form may still lie nearby. ", "A surface that earlier steps prepared may not be in its lowest form. "], "doubts": ["Some of these results are doubtful; see the notes after them."], "reacting_bonds": {"mechanism_searched": "The reacting Si atom gains F, and the N atom from which it parts gains H.", "site_and_mechanism": "directly", "bonds_to_form": ["Si85–F144", "N79–H145"], "bonds_to_break": ["F144–H145", "Si85–N79"]}, "outcome": "One saddle was found on the path.", "values": [{"quantity": "barrier", "definition": "The energy of the saddle less that of the adsorbed complex. The path itself starts 0.20 eV above the latter, and no barrier between those two was calculated.", "eV": {"r²SCAN+rVV10": 0.96, "CCSD(T) on a cluster": 1.13, "HSE06-D3(BJ)": 1.07, "rev-vdW-DF2": 0.94, "RPBE": 1.3, "ωB97M-V on a cluster": 1.07}, "agreement": "The slab's 3 methods with dispersion span 0.13 eV, or 14% of r²SCAN+rVV10's value.", "zero_point_term_to_add_eV": {"r²SCAN+rVV10": -0.07}}, {"quantity": "saddle's energy from the gas", "definition": "The energy of the saddle less that of the reactants apart. It's negative where the saddle lies below the gas's level.", "eV": {"r²SCAN+rVV10": 0.51, "CCSD(T) on a cluster": 0.83, "HSE06-D3(BJ)": 0.73, "rev-vdW-DF2": 0.59, "RPBE": 1.25, "ωB97M-V on a cluster": 0.73}, "agreement": "The slab's 3 methods with dispersion agree on the sign, and span 0.22 eV, or 43% of r²SCAN+rVV10's value. RPBE, without dispersion, has the same sign as r²SCAN+rVV10.", "zero_point_term_to_add_eV": {"r²SCAN+rVV10": 0.0}}, {"quantity": "reverse barrier", "definition": "The energy of the saddle less that of the path's end.", "eV": {"r²SCAN+rVV10": 2.23, "CCSD(T) on a cluster": 2.43, "HSE06-D3(BJ)": 2.23, "rev-vdW-DF2": 2.07, "RPBE": 2.81, "ωB97M-V on a cluster": 2.3}, "agreement": "The slab's 3 methods with dispersion span 0.16 eV, or 7% of r²SCAN+rVV10's value.", "zero_point_term_to_add_eV": {"r²SCAN+rVV10": -0.08}}, {"quantity": "adsorption energy", "definition": "The energy of the adsorbed complex less that of the reactants apart. It's negative where the gas binds, before it reacts. Only places near the reacting sites were searched.", "eV": {"r²SCAN+rVV10": -0.45, "CCSD(T) on a cluster": -0.29, "HSE06-D3(BJ)": -0.34, "rev-vdW-DF2": -0.35, "RPBE": -0.05, "ωB97M-V on a cluster": -0.34}, "agreement": "The slab's 3 methods with dispersion agree on the sign, and span 0.11 eV, or 24% of r²SCAN+rVV10's value. RPBE, without dispersion, has the same sign as r²SCAN+rVV10.", "zero_point_term_to_add_eV": {"r²SCAN+rVV10": 0.08}}, {"quantity": "reaction energy", "definition": "The energy of the path's end less that of the reactants apart. It's negative where the step releases energy. The product is the minimum in which this path ends, and may not be the lowest.", "eV": {"r²SCAN+rVV10": -1.72, "CCSD(T) on a cluster": -1.6, "HSE06-D3(BJ)": -1.49, "rev-vdW-DF2": -1.49, "RPBE": -1.55, "ωB97M-V on a cluster": -1.57}, "agreement": "The slab's 3 methods with dispersion agree on the sign, and span 0.23 eV, or 13% of r²SCAN+rVV10's value. RPBE, without dispersion, has the same sign as r²SCAN+rVV10.", "zero_point_term_to_add_eV": {"r²SCAN+rVV10": 0.09}}], "rate_constants": {"about": "log₁₀ of rates in s⁻¹ over one saddle at one site, by harmonic transition-state theory. Each takes its method's energies, and r²SCAN+rVV10's quantum vibrations of the atoms that the zero-point terms cover, with those under 50 cm⁻¹ raised to that. The spread is that of the methods with dispersion. It isn't the whole error, since tunnelling, other paths, anharmonic motion and the other atoms' entropy are left out. None is given where a barrier is too low for the theory, or from a molecule that the method binds by under 3kT. They haven't been checked against measurements, and aren't rates of growth or etching.", "tables": [{"of": "From the gas over the saddle. It's for a free site and an ideal gas at 1 Torr, and holds while adsorbed molecules mostly desorb again. None is given where they would mostly fill the site.", "rates": [{"celsius": 25, "log10_per_second": {"r²SCAN+rVV10": -5.9, "CCSD(T) on a cluster": -11.4, "HSE06-D3(BJ)": -9.7, "rev-vdW-DF2": -7.2, "RPBE": -18.5, "ωB97M-V on a cluster": -9.7}, "spread_in_decades": 5.5}, {"celsius": 250, "log10_per_second": {"r²SCAN+rVV10": -2.4, "CCSD(T) on a cluster": -5.5, "HSE06-D3(BJ)": -4.6, "rev-vdW-DF2": -3.1, "RPBE": -9.6, "ωB97M-V on a cluster": -4.6}, "spread_in_decades": 3.1}, {"celsius": 600, "log10_per_second": {"r²SCAN+rVV10": -0.5, "CCSD(T) on a cluster": -2.3, "HSE06-D3(BJ)": -1.8, "rev-vdW-DF2": -0.9, "RPBE": -4.8, "ωB97M-V on a cluster": -1.8}, "spread_in_decades": 1.8}]}, {"of": "From the adsorbed complex over the saddle. The molecule can desorb instead, so this doesn't rank gases by how readily they react.", "rates": [{"celsius": 25, "log10_per_second": {"r²SCAN+rVV10": -3.0, "CCSD(T) on a cluster": -5.8, "HSE06-D3(BJ)": -4.9, "rev-vdW-DF2": -2.7, "RPBE": null, "ωB97M-V on a cluster": -4.9}, "spread_in_decades": 3.1}, {"celsius": 250, "log10_per_second": {"r²SCAN+rVV10": 3.4, "CCSD(T) on a cluster": 1.8, "HSE06-D3(BJ)": 2.3, "rev-vdW-DF2": 3.6, "RPBE": null, "ωB97M-V on a cluster": 2.3}, "spread_in_decades": 1.8}, {"celsius": 600, "log10_per_second": {"r²SCAN+rVV10": 6.7, "CCSD(T) on a cluster": null, "HSE06-D3(BJ)": 6.1, "rev-vdW-DF2": 6.9, "RPBE": null, "ωB97M-V on a cluster": 6.1}}]}, {"of": "Backwards from the path's end over the saddle.", "rates": [{"celsius": 25, "log10_per_second": {"r²SCAN+rVV10": -24.4, "CCSD(T) on a cluster": -27.8, "HSE06-D3(BJ)": -24.3, "rev-vdW-DF2": -21.7, "RPBE": -34.2, "ωB97M-V on a cluster": -25.6}, "spread_in_decades": 6.1}, {"celsius": 250, "log10_per_second": {"r²SCAN+rVV10": -8.9, "CCSD(T) on a cluster": -10.9, "HSE06-D3(BJ)": -8.9, "rev-vdW-DF2": -7.4, "RPBE": -14.5, "ωB97M-V on a cluster": -9.6}, "spread_in_decades": 3.5}, {"celsius": 600, "log10_per_second": {"r²SCAN+rVV10": -0.7, "CCSD(T) on a cluster": -1.9, "HSE06-D3(BJ)": -0.7, "rev-vdW-DF2": 0.2, "RPBE": -4.0, "ωB97M-V on a cluster": -1.1}, "spread_in_decades": 2.1}]}]}, "states": {"about": "All of these are r²SCAN+rVV10's, unless a key names another method. An atom's number is its place in the cell, and a bonded neighbour is any atom within about 1.3 times the sum of the covalent radii, which at a saddle can be a mere contact. Energies count from the surface before the step, with any arriving gas far away. An imaginary wavenumber is from DFT's curvature along a direction that the optimiser's model gave, so its size is roughly a lower limit. Stiff vibrations are the harmonic ones above 1300 cm⁻¹, of the atoms around the reacting bonds alone. A slab's gap and edges are those of the whole thin slab at its k-points, surface states and underside included, so they aren't the material's own. Where a molecule has no bound empty level, its LUMO is a state of its box. The dipole is the whole cell's, and is positive where its positive end is on top. Bader's charges are from VASP's smooth valence density, in basins that critic2 found, and in tests lay up to 0.23 e from those of our DFT code (about 6% of Si's, and 10% of H's). ", "in_order": [{"state": "the surface before the step", "is": "a minimum", "lengths_Å": {"Si85–N79": 1.82}, "stiff_vibrations_per_cm": [1582, 3389, 3413], "bonded_neighbours_Å": {"N79": "Si67 1.73, Si43 1.73, Si85 1.82", "Si85": "F133 1.65, F142 1.66, N94 1.74, N79 1.82, N99 1.96"}, "bader_charges_e": {"N79": -2.29, "Si85": 3.18}, "gap_eV": {"r²SCAN+rVV10": 4.61, "HSE06-D3(BJ)": 5.01}, "band_edges_from_the_vacuum_eV": {"r²SCAN+rVV10": {"highest_filled": -6.47, "lowest_empty": -1.85}, "HSE06-D3(BJ)": {"highest_filled": -7.13, "lowest_empty": -2.12}}, "dipole_e_Å": -1.12}, {"state": "the arriving gas", "is": "a molecule of HF", "lengths_Å": {"F144–H145": 0.92}, "stiff_vibrations_per_cm": [4055], "bonded_neighbours_Å": {"F144": "H145 0.92", "H145": "F144 0.92"}, "bader_charges_e": {"F144": -0.77, "H145": 0.77}, "homo_lumo_gap_eV": {"r²SCAN+rVV10": 9.72, "HSE06-D3(BJ)": 10.73}}, {"state": "the adsorbed complex", "is": "a minimum off the path, the lowest that was found with the gas whole, which may lie at another site", "energy_eV": -0.45, "lengths_Å": {"F144–H145": 0.95, "H145–F142": 1.59, "F144–F142": 2.48}, "stiff_vibrations_per_cm": [1560, 3329, 3403, 3514], "bonded_neighbours_Å": {"F142": "Si85 1.73", "F144": "H145 0.95", "H145": "F144 0.95"}, "bader_charges_e": {"F142": -0.85, "F144": -0.82, "H145": 0.8, "sum over the atoms from the gas": -0.03}, "gap_eV": {"r²SCAN+rVV10": 4.59, "HSE06-D3(BJ)": 4.98}, "dipole_e_Å": -1.16}, {"state": "the path's start", "is": "a minimum", "energy_eV": -0.25, "lengths_Å": {"Si85–F144": 2.73, "N79–H145": 2.89, "F144–H145": 0.99, "Si85–N79": 1.89}}, {"state": "the saddle", "is": "a saddle", "energy_eV": 0.51, "lengths_Å": {"Si85–F144": 2.4, "N79–H145": 1.24, "F144–H145": 1.21, "Si85–N79": 2.01}, "angles_deg": {"H145–F144–Si85": 63, "N79–Si85–F144": 64, "F144–H145–N79": 151, "Si85–N79–H145": 79}, "imaginary_wavenumber_per_cm": 596, "stiff_vibrations_per_cm": [1472, 1515, 1581, 3341, 3427], "bonded_neighbours_Å": {"N79": "H145 1.24, Si43 1.78, Si67 1.79, Si85 2.01", "Si85": "F133 1.63, F142 1.64, N94 1.74, N99 1.91, N79 2.01", "F144": "H145 1.21", "H145": "F144 1.21, N79 1.24"}, "bader_charges_e": {"N79": -2.16, "Si85": 3.17, "F144": -0.78, "H145": 0.58, "sum over the atoms from the gas": -0.2}, "gap_eV": {"r²SCAN+rVV10": 4.59, "HSE06-D3(BJ)": 4.98}, "dipole_e_Å": -1.25}, {"state": "the path's end", "is": "a minimum", "energy_eV": -1.72, "lengths_Å": {"Si85–F144": 1.59, "N79–H145": 1.01, "F144–H145": 2.26, "Si85–N79": 3.71}, "stiff_vibrations_per_cm": [1569, 3466, 3523, 3549], "bonded_neighbours_Å": {"N79": "H145 1.01, Si43 1.69, Si67 1.70", "Si85": "F142 1.57, F133 1.58, F144 1.59, N94 1.70", "F144": "Si85 1.59", "H145": "N79 1.01"}, "bader_charges_e": {"N79": -2.02, "Si85": 3.23, "F144": -0.85, "H145": 0.47, "sum over the atoms from the gas": -0.38}, "gap_eV": {"r²SCAN+rVV10": 4.63, "HSE06-D3(BJ)": 5.0}, "dipole_e_Å": -1.03, "other_bonds_since_the_reactants": "Si85–N99 parted"}]}, "structures": {"about": "Positions in Å of the reacting groups and the atoms that hold them, with the vacuum along +z. The minima and saddles are r²SCAN+rVV10's. The slab is periodic in its plane, so two bonded atoms may be printed a cell apart.", "the path's start": "Si43 1.51 2.18 10.16; Si67 2.63 -0.16 11.61; N79 1.89 1.39 11.65; Si85 1.66 2.21 13.34; N94 2.26 3.81 13.08; N99 -0.21 2.35 12.99; F133 2.79 1.19 13.95; F142 1.14 2.45 14.89; F144 0.25 0.07 14.27; H145 0.98 -0.36 13.77", "the saddle": "Si43 1.49 2.18 10.14; Si67 2.73 -0.23 11.59; N79 1.78 1.29 11.64; Si85 1.54 2.18 13.43; N94 2.20 3.76 13.15; N99 -0.28 2.57 13.00; F133 2.74 1.20 13.97; F142 0.97 2.24 14.96; F144 0.18 0.24 13.04; H145 0.82 0.65 12.11", "the path's end": "Si43 1.50 2.21 10.10; Si67 2.68 -0.22 11.56; N79 2.01 1.34 11.45; Si85 2.02 2.90 14.82; N94 2.27 3.92 13.49; N99 -0.21 2.37 12.99; F133 3.23 3.05 15.82; F142 0.71 3.12 15.65; F144 2.06 1.36 14.45; H145 2.11 1.93 12.27"}, "notes_on_the_results": {"doubts": ["The crystal's own narrow channels run straight through the slab, to its held back. Its lowest empty level lies at its back.", "By the path's end, Si85–N99 parted too. The equation doesn't show that, and the energies include it."]}, "run_times": ["search for the lowest product with the learned potential PET-MAD and D3(BJ), 4 runs (143 to 145 atoms): 277 to 757 s each on 16 vCPUs (AMD EPYC).", "relaxations with the learned potential PET-MAD and D3(BJ) (143 atoms): 330 s on 8 vCPUs (Intel Xeon).", "search for the step's paths with the learned potential PET-MAD and D3(BJ) (145 atoms): 9,471 s on 16 vCPUs (AMD EPYC).", "starts for a second search with the learned potential PET-MAD and D3(BJ) (145 atoms): 373 s on 8 vCPUs (AMD EPYC).", "searches for saddles and their ends with a learned potential, and not DFT (145 atoms): 194 s on one shared H100.", "first guesses at the step's saddles with the learned potential PET-MAD and D3(BJ) (145 atoms): 421 s on 16 vCPUs (AMD EPYC).", "relaxations with a learned potential, and not DFT (145 atoms): 48 s on one shared H100.", "search for adsorbed complexes with the learned potential PET-MAD and D3(BJ), 2 runs (145 atoms): 508 to 654 s each on 16 vCPUs (Intel Xeon).", "single points of a molecule or a capped cluster in HSE06-D3(BJ), ωB97M-V, r²SCAN+rVV10, in a triple-zeta basis, in PySCF, 2 runs (2 to 22 atoms): 10 to 225 s each on 8 vCPUs (AMD EPYC).", "CCSD(T) of a molecule or a capped cluster in a triple-zeta basis, with MP2 in a quadruple-zeta one, in PySCF, 4 runs (22 to 24 atoms): 1,119 to 3,275 s each on 16 vCPUs (AMD EPYC).", "CCSD(T) of a molecule or a capped cluster in a triple-zeta basis, with MP2 in a quadruple-zeta one, in PySCF (2 atoms): 10 s on 8 vCPUs (AMD EPYC).", "single points of a molecule or a capped cluster in HSE06-D3(BJ), ωB97M-V, r²SCAN+rVV10, in a triple-zeta basis, in PySCF, 3 runs (24 atoms): 136 to 206 s each on 16 vCPUs (AMD EPYC)."]}